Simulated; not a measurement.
{"material": "amorphous Al₆₁Si₃₉ oxynitride with 14% N", "family": "silicate, aluminate and oxynitride glasses", "design": {"Al": 61, "Mg": 0, "Sr": 0, "La": 0, "Y": 0, "Sc": 0, "Ta": 0, "Ti": 0, "nitrogen": 14}, "nominal_atomic_percent": {"Al": 23.61, "Si": 15.09, "O": 52.72, "N": 8.58}, "method": "A learned potential (a NEP fitted to r²SCAN) cooled 16 melts of about 399 atoms from 3632 K at 7 K/ps in LAMMPS. Anions were kept from pairing in the melts, and any percentage of N in the name is of the anions. The densities and neighbours are the potential's, at 300 K, over the 16 that stayed amorphous. The mean coordination counts the anions around a cation, which lie within 2.4 Å of Al and 2.1 Å of Si, or 0.1 Å more for nitrogen. The neighbours are counted in the same way. The rest are means over small cells, which the potential quenched faster. r²SCAN in the DFT code relaxed the atoms without spin, in a cell whose volume the potential had set, and HSE06 was run on the result. A gap lies between a cell's highest filled and lowest empty levels at Γ, so tail and defect states count. The formation energy is from the elements' crystals and O₂ and N₂ molecules, with no correction. The quench is many orders of magnitude faster than any real melt's, and the glass has no hydrogen or pores, so a deposited film may be denser or lighter. This composition may crystallise, unmix or lose nitrogen when it is really melted.", "check_against_measurements": {"summary": "This method's density was compared with 56 measurements on bulk silicate, aluminate and oxynitride glasses, of which 23 were new after the potential's last refit. It was 4% low on average and 11% low at worst, in the only glass with Ta, and a change between two glasses was off by 3.7% (root mean square). Only one glass had Ti, and every one with nitrogen also had Mg, Sr, Sc, Y or La. The number density is the same quantity over the known mean mass, so it has the same errors. No deposited film was compared, and nor was any gap, formation energy or coordination number.", "properties": {"density": {"bar": "met", "least_change_taken_as_resolved": "8%"}, "number density": {"bar": "met", "least_change_taken_as_resolved": "8%"}}}, "density_g_per_cm3": {"mean": 2.758, "standard_error": 0.01}, "atoms_per_nm3": {"mean": 82.036, "standard_error": 0.304}, "mean_coordination": {"mean": 4.223, "standard_error": 0.007}, "formation_energy_ev_per_atom": {"mean": -2.73, "standard_error": 0.005}, "r2scan_gap_ev": {"mean": 3.614, "standard_error": 0.172}, "hse06_gap_ev": {"mean": 4.559, "standard_error": 0.176}, "each_glass_density_g_per_cm3": [2.757, 2.8, 2.738, 2.655, 2.748, 2.793, 2.777, 2.755, 2.758, 2.809, 2.813, 2.748, 2.709, 2.762, 2.786, 2.717], "neighbours": {"Al": {"O": {"number": 3.816, "distance_angstrom": 1.827}, "N": {"number": 0.544, "distance_angstrom": 1.896}}, "Si": {"O": {"number": 3.031, "distance_angstrom": 1.643}, "N": {"number": 0.978, "distance_angstrom": 1.721}}}, "small_cells": {"asked": 6, "relaxed": 6, "with_hse06": 6, "whose_relaxation_ended_early": 0, "with_crystalline_order": 0}, "run_times": ["a learned potential's quench at 7 K/ps in LAMMPS, 4 melts to a run, 4 runs (398 to 403 atoms): 4,124 to 4,232 s each on 4 vCPUs (AMD EPYC).", "a learned potential's quench of 6 small cells in LAMMPS (80 atoms): 254 s on 4 vCPUs (AMD EPYC).", "r²SCAN relaxation, 6 runs (78 to 80 atoms): 12 to 102 s each on 16 vCPUs (AMD EPYC, Intel Xeon).", "r²SCAN single point, 6 runs (78 to 80 atoms): 4 to 14 s each on 16 vCPUs (AMD EPYC, Intel Xeon).", "HSE06 single point, 6 runs (78 to 80 atoms): 18 to 33 s each on 16 vCPUs (AMD EPYC, Intel Xeon)."]}